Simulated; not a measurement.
{"material": "amorphous Ge₃₀Se₃₆Te₃₄", "nominal_atomic_percent": {"Ge": 30.0, "Se": 36.0, "Te": 34.0}, "how_its_cells_were_made": "A learned potential (a NEP) cooled 6 melts of about 100 atoms (starting temperature 1200 K) at 0.7 K/ps, under 0.3 GPa, and another, PET-MAD, annealed them. VASP, in r²SCAN+rVV10 without spin, then relaxed each glass's atoms and volume at 0 K. The melts were cooled under a load, which was chosen to bring six trial glasses near their measured densities. So fast a quench leaves more disorder than a real glass has, and the composition may really crystallise or unmix.", "cells": 6, "density": {"method": "The volume that VASP's r²SCAN+rVV10 gave after the learned potential's quench.", "known_error": "It was about 4% under the measured density in 32 chalcogenide glasses and films.", "g_per_cm3": 4.77}, "thermal_conductivity": {"method": "Calculated by the harmonic theory of Allen and Feldman, in r²SCAN+rVV10 without spin, by our plane-wave PAW DFT code. That relaxed each cell's atoms again at its volume, to 0.003 eV/Å, and found its force constants by perturbation theory, at 300 eV and Γ. They were interpolated to 4×4×4 wavevectors, with the long-ranged forces of the Born charges. Those forces are left out in cell 4, where the filled and empty levels at that k-point, which may be a defect's, lie within 0.5 eV, and the levels there are smeared by 0.05 eV. A mode's diffusivity sums its couplings to the others by the heat flux, and we gave that sum's delta function a Gaussian's standard deviation of 0.34 to 0.35 meV, which is four spacings of the lower half of the modes. The modes have Bose–Einstein statistics, and the structure is frozen at every temperature. Anharmonicity, the long free paths of sound waves, any electrons' heat and a film's interfaces are left out.", "known_error": "It usually reads low, and it failed its check on changes. For about 35 chalcogenide glasses and films at room temperature, it gave a median of about 0.75 of the measured value, and 0.6 to 1.15 for eight in ten. Most bulk selenides read about 0.7, as did Ge₂Sb₂Te₅, the best-measured film, while one laboratory's films and two Te-rich glasses mostly read high. It followed the changes among bulk Ge–Ga–Se glasses, but among like tellurides it did worse than assuming none. Other temperatures are unchecked, and many such glasses soften or crystallise below 600 K.", "numerical_tests": "In tests on about ten chalcogenide cells, another k-point moved the value at 300 K by up to 4%, and the recommended 500 eV by about 1% at most. Leaving out the Born charges' forces lowered it by 2 to 6%. VASP's force constants, with our own sum, gave 7% more in one cell. Twice the atoms moved GeSe₂'s by −1 ± 3%.", "at_300_k_w_per_m_k": 0.131, "its_standard_error_over_the_cells": 0.002, "by_cell_at_300_k_w_per_m_k": {"1": 0.124, "2": 0.134, "3": 0.137, "4": 0.126, "5": 0.132, "6": 0.129}, "thermal_diffusivity_at_300_k_mm2_per_s": 0.107, "by_temperature_w_per_m_k": {"100 K": 0.12, "150 K": 0.126, "200 K": 0.129, "250 K": 0.13, "300 K": 0.131, "400 K": 0.131, "500 K": 0.132, "600 K": 0.132}}, "minimum_thermal_conductivity": {"method": "Cahill and Pohl's formula, for comparison, with the speeds of sound from Voigt's averages of VASP's r²SCAN+rVV10 elastic constants. For those a learned potential proposed how the ions follow a strain.", "known_error": "It reads high. For about 35 chalcogenides, the value at 300 K was a median 1.3 times the measured one, and 1.1 to 2.1 for eight in ten. Such cells' Young's moduli average about 14% under the measured ones, so the speeds are probably a little low.", "longitudinal_and_transverse_speeds_km_per_s": [2.2, 1.21], "at_300_k_w_per_m_k": 0.25, "at_high_temperature_w_per_m_k": 0.25}, "thermodynamics": {"method": "Our harmonic sums over the same r²SCAN+rVV10 modes of our DFT code, at constant volume.", "known_error": "They weren't checked against measurements. They leave out anharmonicity, expansion, the glass transition and the configurational entropy.", "heat_capacity_j_per_g_k": {"100 K": 0.194, "150 K": 0.226, "200 K": 0.241, "250 K": 0.25, "300 K": 0.255, "400 K": 0.26, "500 K": 0.262, "600 K": 0.263}, "vibrational_entropy_at_300_k_j_per_k_and_mole_of_atoms": 43.5, "zero_point_energy_mev_per_atom": 24.5}, "vibrations": {"method": "Our sums over the same harmonic r²SCAN+rVV10 modes and Allen–Feldman diffusivities of our DFT code, with the cells pooled. A participation ratio is 1 where all atoms share a mode's energy equally.", "known_error": "They weren't checked against measurements. In four cells of various glasses, VASP's wavenumbers agreed within about 5 cm⁻¹ (root mean square). So small a cell describes the lowest band poorly, and overstates a localised mode's participation ratio.", "columns": ["per cent of the modes", "their mean diffusivity in mm²/s", "per cent of the conductivity at 300 K", "their mean participation ratio at Γ", "per cent of the infrared intensity at Γ, by the Born charges of cells 1, 2, 3, 5 and 6"], "by_wavenumber_per_cm": {"0 to 20": [3.1, 0.428, 13.0, 0.32, 0.3], "20 to 40": [9.8, 0.271, 25.8, 0.41, 1.5], "40 to 60": [12.2, 0.187, 22.2, 0.43, 2.6], "60 to 80": [12.9, 0.142, 17.7, 0.45, 3.7], "80 to 100": [10.8, 0.095, 9.8, 0.4, 5.0], "100 to 120": [6.4, 0.063, 3.8, 0.29, 4.5], "120 to 140": [3.8, 0.033, 1.2, 0.19, 3.8], "140 to 160": [4.8, 0.02, 0.9, 0.13, 4.6], "160 to 180": [5.6, 0.016, 0.8, 0.12, 5.5], "180 to 200": [4.0, 0.012, 0.4, 0.09, 4.9], "200 to 220": [4.3, 0.013, 0.5, 0.08, 8.3], "220 to 240": [5.8, 0.017, 0.9, 0.09, 14.9], "240 to 260": [5.6, 0.028, 1.4, 0.13, 19.3], "260 to 280": [4.7, 0.024, 0.9, 0.11, 11.2], "280 to 300": [4.5, 0.016, 0.6, 0.1, 7.4], "300 to 320": [1.6, 0.009, 0.1, 0.07, 2.6], "320 to 340": [0.1, 0.0, 0.0, 0.03, 0.0]}}, "dielectric_response": {"method": "Perturbation theory in r²SCAN+rVV10 by our DFT code, on one shifted k-point, with the ions' part from the harmonic modes at Γ. One soft mode can dominate that part in a cell, so these are medians over cells 1, 2, 3, 5 and 6.", "known_error": "These weren't checked against measurements, and defect levels in a quenched cell's gap can inflate them. In 99 chalcogenide cells the electronic constant was a median 6% above that of a method in VASP, and the static one 9%. In cells 1, 2, 3, 5 and 6, the program warned that the k-points may be too few for this response.", "electronic_dielectric_constant": 10.4, "static_dielectric_constant": 16.9, "mean_born_charges_e": {"Ge": 2.33, "Se": -1.57, "Te": -0.39}}, "run_times": ["r²SCAN+rVV10 relaxation, perturbation theory with a field and Allen–Feldman sums in our DFT code, 5 runs (100 atoms): 1,074 to 2,931 s each on 16 vCPUs (AMD EPYC).", "r²SCAN+rVV10 relaxation, perturbation theory and Allen–Feldman sums in our DFT code (100 atoms): 2,451 s on 16 vCPUs (AMD EPYC)."]}